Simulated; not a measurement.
{"property": "capture of carriers at a defect's level", "host": "silicon", "formula": "Si", "space_group": "Fd-3m", "defect": "C on a site of Si next to Zn on a site of Si", "symbol": "C_Si–Zn_Si", "level": "(-1/-2)", "series": ["Capture at the levels of C_Si–Zn_Si in silicon", "Capture at the (-1/-2) level of C_Si in silicon, alone and with a neighbouring defect", "Capture at the (-1/-2) level of Zn_Si in silicon, alone and with a neighbouring defect"], "method": "Every value is calculated by DFT, and not measured, in our plane-wave PAW DFT code. Each is under its method's name: the screened hybrid HSE06; DD-r²SCAN, which is r²SCAN with a share of 1/ε∞ = 0.089 of unscreened exact exchange; the middle-range hybrid HISS; or plain r²SCAN, whose gap is too narrow. The cell has 216 sites, on r²SCAN's lattice, with a shifted 2×2×2 k-mesh and smooth cutoffs centred on 390 eV (HSE06, DD-r²SCAN, HISS and r²SCAN). Each charge's start came from a search of many sites, shapes and spins in r²SCAN and HSE06, on an earlier build. HSE06 relaxed those starts. To find two states that a downhill path joins, one charge's structure is then given the other charge and relaxed. Each method relaxed both states at those spins, and followed each along the line through the minima, with closed shells kept unpolarised. Lower electronic states were searched for at both minima's structures, and not at the other points. The points take a looser SCF tolerance than the default, which moved a test's energy by under 0.2 meV. Where the carrier leaves its orbital on the defect, the difference of the two curves is extended as a straight line. Levels have Kumagai and Oba's correction (Phys. Rev. B 89, 195205), and count from that method's own band edges. Cross-sections follow Alkauskas, Yan and Van de Walle (Phys. Rev. B 90, 075202), on each method's anharmonic curves. All take HSE06's electron–phonon coupling with the bands within 26 meV of the edge, uncorrected for the cell's charge, and a point charge's Sommerfeld factor at HSE06's harmonic mean mass. That analysis is by our own code. There is no spin–orbit coupling, dispersion term, vibrational entropy or narrowing of the gap by vibrations.", "lab_check": {"result": "This kind missed most of the marks that were set before it was compared with measurements. Only its levels passed. The figures are HSE06's, mostly for Si, Ge and GaN, and no gate oxide or silicon nitride was checked.", "levels": "Passed in HSE06 and DD-r²SCAN, and missed in the other two. 55 of 57 were found, and missed by 0.13 eV on average (10% of the gap), and by up to 0.67. DD-r²SCAN's missed by 0.13, HISS's by 0.18 and r²SCAN's by 0.28. Differences within a host missed by 0.14 eV, which is 90% of their mean size, though those over 0.2 eV had the right sign in 93% of pairs. The only three in oxides (Ga₂O₃ and ZnO) were all about 0.4 eV too shallow (34 to 71% of their depth). HSE06's gaps of GaN and AlN are 8% too narrow, and the other hybrids' 5 to 16% too wide. Oxides' gaps may be further off.", "relaxation_energies": "Missed. 20 were too large by 0.17 eV on average (53% of the measured mean), as an offset and not a factor, and the other hybrids' were larger still. In GaN about 0.07 eV of that comes from how the measured ones are defined. Changes within a host were good to 28%, and those over 0.1 eV had the right sign in 96% of pairs. Ten phonon energies were 37% too low, largely as they leave out the ions beyond the cell.", "light": "Missed. All 16 energies were too low, by 0.45 eV on average (17%; DD-r²SCAN's missed by 12% and HISS's by 11%) and by up to 1.3 in ZnO, though changes over 0.2 eV within a host all had the right sign. Ten widths in GaN were within 11% on average, but their order was unreliable.", "cross_sections": "Missed badly. 30 of 44 got a value. The 16 that release under three times their relaxation energy were off by a median factor of 10, and by up to 10⁵. The other 14 were off by a median factor of about 6,000, and by up to 10¹⁰ or more, nearly all too low, as were all 7 at attractive centres.", "barriers": "Missed. The cross-sections' own had a value for only 11, which missed by 0.02 eV on average, or as much as their size. Of the 16 classical barriers on the curves, 8 were under 0.1 eV, and the rest were 0.12 to 2.3 eV. So a high barrier or a small cross-section here doesn't show that the real capture is slow."}, "known_error": "A random sample, of 69 levels of 25 defects, was repeated in HSE06 in a cell about twice as large, at one k-point. In gaps over 2 eV the levels moved by 0.3% of the gap on average, the relaxation energies by 1.5% of their mean and the barriers by 5% of theirs. In narrower gaps those were 1.3%, 7% and 27%, the last mostly in a few cases. Cross-sections typically moved under twofold, but at worst by over 10⁵ (in Ge). By the later, fuller set of those repeats, about one in nine distances between the minima, and one in seven Huang–Rhys factors, moved by 10% or more. Searching 26 crossings in all coordinates changed their barriers by about 20% of their mean, and lowered 5 by over 0.1 eV. In a small cell, VASP's HSE06 repeated 172 sums of the two relaxation energies to 0.3% of their mean in the wider gaps, and to 0.5% in the narrower. In one more it ended in another electronic state, and was 55% higher. A barrier that rests on an extended curve is rough. Searching 61 defects again, with three times the random moves, found a lower state at 7 of their 183 stable charges (4%).", "definitions": "Q is the mass-weighted distance along the straight line from the higher charge's minimum (x = 0) to the lower's (x = 1). A charge's relaxation energy is its energy at the other's structure above its own minimum. Its phonon energy is from the cell's curvature along Q about that minimum, and its Huang–Rhys factor counts the phonons in its relaxation. A barrier on the curves is the least classical energy at which the two states meet, with the carrier at its band's edge. Tunnelling or a crossing off the line can make a real activation energy far lower, and a repulsive centre's field adds to it. Marcus's is (released − λ)²/4λ, for the mean relaxation energy λ, where the two are within twofold. A capture is inverted if it releases more than the final charge's relaxation energy. Light's energies are vertical ones, between the level and that band's edge. They're given where they lie in the gap and both charges keep the carrier on the defect, and don't show that it glows. A width is at half height, for a Gaussian. It takes one vibration along the line for all those in the cell, and so is narrower than they would give wherever soft and stiff ones both take part. A cross-section is for direct capture by many phonons alone, into one final structure, and is the coefficient over √(3kT/m), with the density-of-states mass. It leaves out capture through excited or hydrogen-like states, other vibrations, Auger capture and light, so a real one can be far larger. The carrier is taken to be in its band, though many oxides trap holes by themselves. A host's atom between the sites, with an empty site beside it, has sometimes just swung aside by about 1 Å, with its bonds whole. A small v is a vacancy.", "notes_with_values_in_HSE06_unless_they_name_another_method": ["Some of these results are doubtful; see the notes after them."], "band_gap_eV": {"HSE06": 1.14, "DD-r²SCAN": 1.15, "HISS": 1.42, "r²SCAN": 0.77}, "level_above_valence_band_eV": {"HSE06": 0.67, "DD-r²SCAN": 0.66, "HISS": 0.86, "r²SCAN": 0.48}, "distance_between_the_minima_u½Å": {"HSE06": 1.5, "DD-r²SCAN": 1.42, "HISS": 1.65, "r²SCAN": 1.21}, "longest_move_of_an_atom_Å": {"HSE06": 0.1, "DD-r²SCAN": 0.09, "HISS": 0.13, "r²SCAN": 0.08}, "states": [{"charge": -1, "net_spin_μB": 1, "structure_in_HSE06": "One Zn lies 0.48 Å from a 4-fold site of Si, with 1 C at 2.12 Å and 3 Si at 2.44 to 2.61 Å. One C lies on a 4-fold site of Si, with 3 Si at 1.93 to 1.94 Å and 1 Zn at 2.12 Å. Those two atoms are 2.12 Å apart.", "relaxation_energy_eV": {"HSE06": 0.14, "DD-r²SCAN": 0.13, "HISS": 0.2, "r²SCAN": 0.06}, "phonon_energy_meV": {"HSE06": 23, "DD-r²SCAN": 23, "HISS": 24, "r²SCAN": 21}, "Huang_Rhys_factor": {"HSE06": 6.2, "DD-r²SCAN": 5.5, "HISS": 8.3, "r²SCAN": 2.8}}, {"charge": -2, "net_spin_μB": 0, "structure_in_HSE06": "One Zn lies 0.43 Å from a 4-fold site of Si, with 1 C at 2.16 Å and 3 Si at 2.43 Å. One C lies on a 4-fold site of Si, with 3 Si at 1.93 Å and 1 Zn at 2.16 Å. Those two atoms are 2.16 Å apart.", "relaxation_energy_eV": {"HSE06": 0.18, "DD-r²SCAN": 0.16, "HISS": 0.24, "r²SCAN": 0.1}, "phonon_energy_meV": {"HSE06": 27, "DD-r²SCAN": 27, "HISS": 29, "r²SCAN": 25}, "Huang_Rhys_factor": {"HSE06": 6.6, "DD-r²SCAN": 6.0, "HISS": 8.1, "r²SCAN": 4.2}}], "electron_capture": {"reaction": "C_Si–Zn_Si(-1) + e⁻ → C_Si–Zn_Si(-2)", "centre": "repulsive", "energy_released_eV": {"HSE06": 0.47, "DD-r²SCAN": 0.49, "HISS": 0.56, "r²SCAN": 0.3}, "barrier_on_the_curves_eV": {"HSE06": 0.12, "DD-r²SCAN": 0.15, "HISS": 0.1, "r²SCAN": 0.07}, "Marcus's_barrier_eV": {"HSE06": 0.15, "DD-r²SCAN": 0.21, "HISS": 0.14, "r²SCAN": 0.14}, "emitted_light_eV": {"HSE06": 0.3, "DD-r²SCAN": 0.33, "HISS": 0.33, "r²SCAN": 0.19}, "its_width_at_0_K_eV": {"HSE06": 0.16, "DD-r²SCAN": 0.15, "HISS": 0.19, "r²SCAN": 0.13}, "absorbed_light_that_frees_the_carrier_eV": {"HSE06": 0.62, "DD-r²SCAN": 0.62, "HISS": 0.76, "r²SCAN": 0.36}, "direct_multiphonon_cross_section_at_300_K_cm²": {"HSE06": 7e-19, "DD-r²SCAN": 3.2e-19, "HISS": 7.9e-19, "r²SCAN": 2.1e-18}, "its_range_among_the_hybrids_in_decades": 0.4, "in_HSE06": {"coupling_eV_per_u½Å": 0.0086, "coupling_taken_at": "C_Si–Zn_Si(-1)", "Sommerfeld_factor_at_300_K": 0.034, "coefficient_at_300_K_cm³_per_s": 1.5e-11, "cross_section_cm²": {"150 K": 4.8e-20, "450 K": 2.6e-18}, "its_activation_energy_near_300_K_eV": 0.09}}, "hole_capture": {"reaction": "C_Si–Zn_Si(-2) + h⁺ → C_Si–Zn_Si(-1)", "centre": "attractive", "energy_released_eV": {"HSE06": 0.67, "DD-r²SCAN": 0.66, "HISS": 0.86, "r²SCAN": 0.48}, "barrier_rests_on_an_extended_curve_in": "HSE06, DD-r²SCAN, HISS and r²SCAN", "barrier_on_the_curves_eV": {"HSE06": "0.6 to 1.4, by where the extension begins", "DD-r²SCAN": 0.7, "HISS": 1.02, "r²SCAN": "1.0 to 1.9, by where the extension begins"}, "Marcus's_barrier_eV": {"HSE06": 0.4, "DD-r²SCAN": 0.45, "HISS": 0.48, "r²SCAN": 0.48}, "emitted_light_eV": {"HSE06": 0.52, "DD-r²SCAN": 0.53, "HISS": 0.67, "r²SCAN": 0.42}, "its_width_at_0_K_eV": {"HISS": 0.16, "r²SCAN": 0.06}, "absorbed_light_that_frees_the_carrier_eV": {"HSE06": 0.84, "DD-r²SCAN": 0.82, "HISS": 1.1, "r²SCAN": 0.58}, "doubts_on_the_cross_section": "An attractive centre often captures much faster through its hydrogen-like states.", "direct_multiphonon_cross_section_at_300_K_cm²": {"DD-r²SCAN": 5.3e-19, "HISS": 1.6e-20}, "its_range_among_the_hybrids_in_decades": 1.5, "in_HSE06": {"coupling_eV_per_u½Å": 0.033, "coupling_taken_at": "C_Si–Zn_Si(-1)", "Sommerfeld_factor_at_300_K": 14.0}}, "agreement_between_methods": {"the_level_lies": {"in the gap's upper half": "HSE06, DD-r²SCAN, HISS and r²SCAN"}, "the_lower_barrier_on_the_curves_is": {"the electron's": "DD-r²SCAN and HISS"}, "the_electron's_capture_is": {"inverted": "HSE06, DD-r²SCAN, HISS and r²SCAN"}, "the_hole's_capture_is": {"inverted": "HSE06, DD-r²SCAN, HISS and r²SCAN"}, "range_of_λ_among_the_hybrids_as_percent_of_its_mean": 41}, "atoms_in_HSE06": {"orbital_that_takes_the_carrier": "By Löwdin's projections at x = 0.5 and one k-point, which can make like atoms differ, it has 36% on Si6 (mostly p), 7% on Si5 (mostly p) and 7% on Si4 (mostly p), and 15% on the half of the atoms that is furthest from the defect.", "bonds_and_near_distances_that_change_most_Å_from_-1_to_-2": ["Si6–Zn1 2.608 → 2.431", "Zn1–C1 2.118 → 2.162", "Si5–Si8 2.364 → 2.337", "Si7–Si4 2.364 → 2.337", "Si12–Si9 2.372 → 2.347", "Si13–Si10 2.372 → 2.347"], "columns": "atom | place at x = 0, in Å from the defect's middle | move to x = 1, in Å | moments at x = 0 and 1, in μB", "nearest_atoms": ["Zn1 | 0.59 -0.59 0.64 | 0.06 -0.06 -0.04 | 0.12 0.00", "C1 | -0.59 0.59 -0.64 | 0.00 0.00 0.00 | 0.01 0.00", "Si1 | -1.66 -0.64 -1.69 | 0.02 -0.01 0.01 | 0.00 0.00", "Si2 | 0.64 1.66 -1.69 | 0.01 -0.02 0.01 | 0.00 0.00", "Si3 | -1.65 1.65 0.59 | 0.02 -0.01 0.01 | 0.01 0.00", "Si4 | -0.43 -2.25 2.11 | -0.01 0.07 0.03 | 0.06 0.00", "Si5 | 2.25 0.43 2.11 | -0.07 0.01 0.03 | 0.06 0.00", "Si6 | 2.26 -2.26 -0.48 | -0.07 0.07 0.00 | 0.28 0.00", "Si7 | -1.80 -0.94 3.53 | -0.02 0.00 0.03 | 0.03 0.00", "Si8 | 0.94 1.80 3.53 | 0.00 0.02 0.03 | 0.03 0.00", "Si9 | 0.89 -3.59 -1.84 | 0.05 -0.01 -0.02 | 0.04 0.00", "Si10 | 3.60 -0.89 -1.84 | 0.01 -0.05 -0.02 | 0.04 0.00", "Si11 | 3.61 -3.61 0.88 | -0.03 0.03 -0.06 | 0.02 0.00", "Si12 | 2.25 -4.97 -3.21 | 0.00 -0.02 -0.02 | 0.03 0.00", "Si13 | 4.97 -2.25 -3.21 | 0.02 0.00 -0.02 | 0.03 0.00"]}, "curves_in_HSE06": {"columns": "x | Q in u½Å | the cell's energy in eV above its own minimum, of C_Si–Zn_Si(-1) | of C_Si–Zn_Si(-2). Brackets mark a point that the curve leaves out, as one charge's electrons are changing their state there or before it, and a dash one that wasn't obtained.", "points": ["-4.47 | -6.70 | 2.577 | –", "-3.22 | -4.83 | 1.387 | (2.382)", "-2.07 | -3.10 | 0.590 | 1.395", "-0.97 | -1.46 | 0.135 | 0.630", "0.00 | 0.00 | 0.000 | 0.176", "0.25 | 0.38 | 0.009 | 0.101", "0.50 | 0.75 | 0.036 | 0.046", "0.75 | 1.13 | 0.083 | 0.012", "1.00 | 1.50 | (0.144) | 0.000", "1.87 | 2.80 | (0.316) | 0.159", "2.66 | 3.98 | – | 0.637", "3.37 | 5.06 | – | 1.441", "4.06 | 6.09 | – | 2.650"]}, "repeats": {"HSE06_in_64_sites_at_one_k_point": {"level_above_valence_band_eV": 0.8, "distance_u½Å": 1.29, "relaxation_energies_eV": [0.14, 0.15], "barriers_eV": {"electron": 0.06}, "sum_of_that_cell's_own_two_relaxation_energies_at_those_structures_eV": {"HSE06 in our DFT code": 0.296, "HSE06 in VASP 6.6.1, at 600 eV": 0.296, "the RPA on HSE06's orbitals, in our DFT code, for which one k-point is rough, above all in a narrow gap": 0.211}}, "HSE06_in_512_sites_at_one_k_point": {"level_above_valence_band_eV": 0.67, "distance_u½Å": 1.58, "relaxation_energies_eV": [0.15, 0.17], "barriers_eV": {"electron": 0.12, "hole": "0.6 to 0.9, by where the extension begins"}, "cross_sections_at_300_K_cm²": {"electron": 7.3e-19}}, "hole's_barrier_in_HSE06_by_a_search_in_all_coordinates_eV": "It gave no result."}, "host_crystal": {"primitive_cell_Å": ["0.0000 2.7221 -2.7221", "-2.7221 -2.7221 0.0000", "0.0000 2.7221 2.7221"], "supercell_matrix": [[-3, -6, -3], [-3, 0, 3], [-3, 0, -3]], "nearest_image_Å": 16.3, "means_over_directions_in_HSE06": {"optical_permittivity": 11.22, "static_permittivity": 11.2}, "masses_of_one_band_and_valley_in_HSE06": {"electron": {"density_of_states": 0.32, "harmonic_mean": 0.26}, "hole": {"density_of_states": 0.57, "harmonic_mean": 0.22}}}, "notes_on_the_results": {"notes_with_values_in_HSE06_unless_they_name_another_method": ["In HSE06 the range of the hole's barrier includes an extension from a point at which two orbitals seem to mix, which tends to be too high.", "In HSE06 and DD-r²SCAN the carrier changes its orbital on the defect between the minima. The curves keep to one orbital, so barriers beyond that change are less sure."]}, "run_times": ["HSE06 relaxation and search for lower electronic states in our DFT code, 3 runs (216 atoms): 31 to 83 s each on one H200.", "HSE06 in our DFT code: both charges' relaxations, the points of both curves, and the searches for lower electronic states, 2 runs (64 to 216 atoms): 76 to 341 s each on one H200.", "HSE06 relaxation of the perfect supercell, and band edges in the primitive cell, in our DFT code, 3 runs (64 to 512 atoms): 14 to 19 s each on one H200.", "HSE06 electron–phonon couplings with the band edges in our DFT code, 2 runs (216 to 512 atoms): 300 to 1,185 s each on one H200.", "DD-r²SCAN in our DFT code: both charges' relaxations, the points of both curves, and the searches for lower electronic states (216 atoms): 461 s on one H200.", "DD-r²SCAN relaxation of the perfect supercell, and band edges in the primitive cell, in our DFT code (216 atoms): 20 s on one H200.", "HISS in our DFT code: both charges' relaxations, the points of both curves, and the searches for lower electronic states (216 atoms): 416 s on one H100.", "HISS relaxation of the perfect supercell, and band edges in the primitive cell, in our DFT code (216 atoms): 29 s on one H200.", "r²SCAN in our DFT code: both charges' relaxations, the points of both curves, and the searches for lower electronic states (216 atoms): 1,714 s on 32 vCPUs (AMD EPYC).", "r²SCAN relaxation of the perfect supercell, and band edges in the primitive cell, in our DFT code (216 atoms): 44 s on 32 vCPUs (AMD EPYC).", "HSE06 in our DFT code: both charges' relaxations, the points of both curves, and the searches for lower electronic states (512 atoms): 834 s on one H100.", "HSE06 search for the two states' crossing in all coordinates, in our DFT code, 2 runs (216 atoms): 1,136 to 5,754 s each on one H200.", "two points in the RPA on HSE06's orbitals in our DFT code, in the small cell, 2 runs (64 atoms): 191 to 284 s each on one H200."]}